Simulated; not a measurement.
{"formula": "Ca2Mn2Si2C", "space_group": "I4/mmm", "property": "magnetic moments under pressure", "method": {"name": "r²SCAN+rVV10, from cells of slightly less and more volume with the shape and atoms relaxed, at 0 K", "program": "dft", "known_error": "In our tests of r²SCAN on three strongly magnetic metals, the net moment's fall with pressure was within 12% of the measured one in two of them, but three times too small in YFe₂, and in 29 crystals whose d ln m/d ln V was 1 or more, another meta-GGA found no magnetic order in half, and typically differed by a factor of two in the rest."}, "notes": ["The remaining notes are on the crystal's structure and ground state.", "r²SCAN+rVV10 can give a metal moments that are too large, or that the real one lacks, and can choose the wrong order."], "caution": "The crystal's structure or ground state is in some doubt; see the notes after the results.", "structure": {"cell": {"a": 4.037, "c": 14.911}, "sites": [["Ca", "4e", 0, 0, 0.1691], ["Mn", "4c", 0, 0.5, 0], ["Si", "4e", 0, 0, 0.3896], ["C", "2a", 0, 0, 0]], "relaxed_in": "r²SCAN+rVV10", "starting_structure": "a calculated one from the Alexandria database"}, "values": {"log_moment_slope_with_log_volume": 0.78, "hydrostatic_bulk_modulus_GPa": 69.9}, "ground_state": {"method": "r²SCAN+rVV10", "program": "dft", "energy_above_hull_meV_per_atom": 121, "magnetic_order": "antiferromagnetic", "kind_of_order_is_decided_in_this_method": false}, "notes_on_the_results": {"notes": ["With 2% less and more volume (steps of 0.02 in ln V), and the shape and atoms relaxed, in the same magnetic order, the pressure changes by +1.47 and −1.32 GPa, which is a bulk modulus of 69.9 GPa. Each 1% of volume changes a by 0.26% and c by 0.48%.", "The integral of the spin density's size, which is 1.07 μB per atom, changes by −1.57% when squeezed and by +1.55% when stretched, so d ln m/d ln V is 0.78.", "The remaining notes are on the crystal's structure and ground state.", "The crystal's strongest bonds, judged by their lengths, formed layers before its relaxation, and now form a three-dimensional network.", "The magnetic order is undecided, since the lowest states are too close to rank with confidence."]}, "run_times": {"this_property": ["r²SCAN+rVV10 relaxation in a fixed cell, 7 runs (14 atoms, 392 k-points, spin-polarised): from 9 s to 17 s (both of those: 2 steps) on 16 vCPUs, summing to 82 s."]}}